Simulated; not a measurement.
{"formula": "Na5Y4Si4O16F", "space_group": "I-4", "property": "Seebeck coefficient against doping and temperature", "of": {"carriers": "holes"}, "method": {"name": "Boltzmann equation at a constant relaxation time, on r²SCAN's bands with spin–orbit coupling", "program": "The DFT code and BoltzTraP2 26.3.1", "known_error": "In our only tests with gaps over 1 eV in r²SCAN, on three oxides and TiCoSb, whose gaps reach 2.2 eV, it fell short of all 14 measured coefficients, typically by a third. Our checks add no k-points between the lines that a note describes, so a value can occasionally be off by several times what they show, above all where many bands cross near an edge, as in a supercell."}, "notes": ["Each mass is that of one parabolic band with as many holes and the same conductivity or Seebeck coefficient.", "The values without an axis are for grains of all orientations side by side.", "While one sign of carrier conducts, the coefficient depends on how the relaxation time changes with energy, and not on its length. The second set of values has scattering in proportion to the density of states, which in doped crystals missed measurements by more, nearly always falling short, and sometimes had the wrong sign.", "Doping only moves the Fermi level in the static crystal's bands, which is crude at 10²¹ per cm³. Phonon drag and polarons are left out, and whether the crystal can be so doped or so heated isn't calculated.", "The remaining notes are on the crystal's structure and ground state.", "The gap in r²SCAN is typically 20 to 30% too narrow, by our tests."], "caution": "Some of these results are doubtful; see the notes after them.", "values": {"net_doping_per_cm3": [1e+18, 1e+19, 1e+20, 1e+21], "seebeck_coefficient_microvolt_per_K": {"300 K": [774, 575, 378, 191], "600 K": [842, 643, 445, 248], "900 K": [872, 674, 475, 277]}, "seebeck_coefficient_with_scattering_by_density_of_states_microvolt_per_K": {"300 K": [729, 531, 334, 157], "600 K": [828, 629, 432, 238], "900 K": [869, 671, 472, 276]}, "seebeck_coefficient_by_axis_microvolt_per_K": {"a": {"300 K": [763, 565, 367, 175], "600 K": [830, 631, 433, 236], "900 K": [864, 666, 467, 269]}, "c": {"300 K": [779, 581, 384, 200], "600 K": [847, 649, 451, 253], "900 K": [875, 677, 478, 280]}}, "conductivity_over_relaxation_time_1e18_per_ohm_m_s": {"300 K": [0.0029, 0.029, 0.28, 2.5], "600 K": [0.002, 0.02, 0.2, 1.9], "900 K": [0.0017, 0.017, 0.17, 1.6]}, "conductivity_over_relaxation_time_by_axis_1e18_per_ohm_m_s": {"a": {"300 K": [0.0015, 0.015, 0.15, 1.3], "600 K": [0.00095, 0.0095, 0.094, 0.88], "900 K": [0.00074, 0.0074, 0.073, 0.7]}, "c": {"300 K": [0.0057, 0.057, 0.56, 5.0], "600 K": [0.0042, 0.042, 0.42, 4.0], "900 K": [0.0035, 0.035, 0.35, 3.4]}}, "fermi_level_below_the_valence_band_top_eV": {"300 K": [-0.18, -0.12, -0.06, 0.01], "600 K": [-0.41, -0.29, -0.17, -0.05], "900 K": [-0.65, -0.48, -0.3, -0.11]}, "conductivity_mass_in_electron_masses": {"300 K": [9.8, 9.8, 9.9, 11], "600 K": [14, 14, 14, 15], "900 K": [17, 17, 17, 18]}, "seebeck_mass_in_electron_masses": {"300 K": [8.8, 8.8, 8.8, 8.9], "600 K": [7.4, 7.4, 7.4, 7.2], "900 K": [6.2, 6.2, 6.2, 6.1]}, "highest_power_factor_over_relaxation_time_1e10_W_per_m_K2_s": {"300 K": 9.2, "600 K": 12, "900 K": 12}, "doping_at_that_power_factor_per_cm3": {"300 K": 1e+21, "600 K": 1e+21, "900 K": 1e+21}, "seebeck_coefficient_at_that_power_factor_microvolt_per_K": {"300 K": 191, "600 K": 248, "900 K": 277}, "gap_of_these_bands_eV": 5.69}, "structure": {"cell": {"a": 11.556, "c": 5.401}, "sites": [["Na", "2a", 0, 0, 0], ["Na", "8g", 0.0891, 0.3946, 0.489], ["Y", "8g", 0.1154, 0.8177, 0.476], ["Si", "8g", 0.1037, 0.2471, 0.9887], ["O", "8g", 0.0338, 0.2076, 0.741], ["O", "8g", 0.0486, 0.1853, 0.2316], ["O", "8g", 0.1093, 0.3873, 0.0183], ["O", "8g", 0.2036, 0.7638, 0.0667], ["F", "2b", 0, 0, 0.5]], "relaxed_in": "r²SCAN", "starting_structure": "a calculated one from the Materials Project"}, "ground_state": {"method": "r²SCAN", "program": "dft", "energy_above_hull_meV_per_atom": 3, "magnetic_order": "none"}, "notes_on_the_results": {"notes": ["The holes are so heavy that they may hop rather than move in bands, which the calculation assumes.", "The bands have a gap of 5.69 eV, against a gap of 5.69 eV without spin–orbit coupling.", "Within 0.3 eV of their top, the valence bands have maxima at a point near k = (0, 0, 0.17) (2 valleys), at the zone-boundary point k = (0.5, 0.5, 0) (2 valleys, in one spin–orbit branch, 0.06 eV lower), at the zone-boundary point k = (0.5, 0.5, 0) (one valley, in one spin–orbit branch, 0.06 eV lower), at the zone-boundary point k = (0.5, 0.5, 0) (one valley, 0.08 eV lower) and further off at other points. Here k is in the reciprocal axes of the conventional cell. Valleys with a barrier of under 15 meV between them count as one. Where the coupling parts the spins, a valley that is named for a point may lie beside it. Where two bands cross, the interpolation can make the crossing look like a valley.", "The sums count the calculated bands' states within 1.2 eV of the band edges, with BoltzTraP2's limit on the Fermi function's argument (fd._FD_XMAX) set to 60. For the second set, our script finds the mean squared velocity at each energy in bins of 0.005 meV, on up to eight randomly shifted k-meshes.", "BoltzTraP2 interpolated the bands from 316 k-points that symmetry leaves distinct, and misses further points near the edges by about 1 meV. The crystal's lattice planes lie up to 8.2 Å apart, so each k-point near a band edge was put on a line of 16 across the zone, at right angles to those planes. As a check, the sums were repeated with lines of half as many, with other random shifts. That changes the given tables of Seebeck coefficients and conductivities by 1% or less, with a coefficient's size taken as at least 86 μV/K and at most 500.", "The highest power factor is sought among the dopings of 10¹⁷ to 10²¹ per cm³ that give the coefficient the carriers' own sign, and leave the Fermi level within 0.5 eV of the gap. At 300, 600 and 900 K it is still rising at one of those limits."]}, "run_times": {"this_property": ["r²SCAN+SOC single point with band energies, 3 runs (30 atoms, 24 k-points): from 20 s (bands at 3 k-points) to 88 s (bands at 57 k-points) on 16 vCPUs (Intel Xeon), summing to 2.6 min.", "r²SCAN+SOC single point with band energies, 2 runs (30 atoms, 24 k-points, bands at 133 k-points): 4.1 to 5.3 min each on 16 vCPUs (Intel Xeon).", "BoltzTraP2, band interpolation and Boltzmann transport, 2 runs (30 atoms, 40 bands): 36 s (134 irreducible k-points) and 40 s (316 irreducible k-points) on 4 vCPUs (Intel Xeon).", "BoltzTraP2, band interpolation and search for valleys (30 atoms, 40 bands, 56 irreducible k-points): 3 s on 4 vCPUs (AMD EPYC).", "Together these used 3.3 vCPU-hours."]}}